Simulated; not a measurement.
{"material": "Re on GaSb(001)", "family": "semiconductors under one contact", "design": {"semiconductor": "GaSb", "face": "(001)", "contact": "Re"}, "name": "Re on GaSb(001)", "semiconductor": "GaSb", "semiconductor_face": "(001)", "contact": "Re", "contact_structure": "hcp", "contact_space_group": "P6_3/mmc", "spin": "none, so any magnetic order is left out", "terminating_element": null, "segregated_element": null, "method": "Periodic cells of alternating semiconductor and contact, each with two interfaces and its own orientation of the contact, which takes the strain. The learned potential PET-MAD chose each cell's endings and arrangement. Our DFT code then relaxed all but the semiconductor's middle in r²SCAN (PAW, 480 eV). A barrier joins r²SCAN's Fermi level to the bulk's HSE06 band edges through the electrostatic potential in that middle, with spin–orbit coupling in the valence edge. It and the interface energy are means of the cell's two interfaces. The interface energy is against the bulk semiconductor and the strained contact, whose strain energy is the learned potential's, at the chemical potentials given, which are in the middle of any range that is left free, and against the pure element for any added atoms. That with no reservoir has each cell at the potentials that favour it least, of those that the two crystals allow. A relaxation has settled once its forces are under 0.12 eV/Å and the next step promises under 0.03 eV, or once they are under 0.35 eV/Å and two steps have gained under 0.03 eV.", "check_against_measurements": {"summary": "The calculated electron barriers were compared with 84 published values, for cleanly laid metals and a few silicides on 16 semiconductors, and their difference between two semiconductors under one contact was 0.42 eV off (root mean square), or 0.38 eV without two partly finished cases. Diamond, SiC, GaN and ZnO were then set aside, as their barriers had been 0.6 to 1.2 eV off in separate checks of changing the contact, and on the other eleven it was 0.30 eV off, against 0.58 eV for predicting none, with barriers that were 0.16 eV too low on average, and nearly 0.4 eV on ZnS, ZnTe and CdTe. The difference between two contacts on one III–V crystal was worse than predicting none, and so was that between two nitrides or other such compounds on Si or Ge. On Ge, counting a later comparison, six of the seven contacts that were calculated under 0.35 eV measure 0.49 to 0.60. The ordered alloys, InAs, GaSb, AlSb, AlP, BP, BAs, BeTe, CdSe, the polar faces of CdS, compound contacts on any of these but Si and Ge, hole barriers, interface energies and the effect of changing the face are unchecked.", "properties": {"electron barrier": {"bar": "missed, with an error in a change of 0.42 eV, against a bar of 0.40 and 1.50 for predicting no change, once two partly finished cases are counted", "least_change_taken_as_resolved": "0.45 eV"}}, "failed": {"a barrier's change between two contacts on one III–V crystal": "an error in a change of 0.22 eV, against a bar of 0.40 and 0.17 for predicting no change", "a barrier's change between two nitrides or other such compounds on Si or Ge": "an error in a change of 0.36 eV, against a bar of 0.40 and 0.26 for predicting no change"}}, "notes": ["every interface is clean and at 0 K; the search lets the outer 3 to 4 Å of each crystal mix, which for a reactive metal can take up most or all of the contact, as that may be only 11 Å thick", "the search is short and can miss the lowest arrangement, and the barriers have no image lowering or band bending", "the k-mesh is shifted to leave out the zone's centre, so states at a band's very edge aren't sampled; a negative barrier means that the Fermi level lies in the band, and its size is rough", "VASP supplied the band edges' small steps from the k-mesh to the true extrema, and the spin–orbit shift"], "caution": "Some of these results are doubtful; see the notes after them.", "electron_barrier_eV": 0.48, "hole_barrier_eV": 0.06, "hse06_band_gap_eV": 0.54, "interface_energy_J_per_m2": 1.51, "interface_energy_with_no_reservoir_J_per_m2": 1.57, "values_are": "means over the cells", "cells_without_a_result": 0, "barrier_standard_error_eV": 0.1, "barrier_standard_error_is": "from the difference between a cell's two interfaces", "chemical_potentials_against_the_elements_eV": {"Ga": -0.23, "Sb": -0.23, "Re": 0.0}, "cells": [{"contact_face": "(0001)", "contact_strains_percent": [3.5, -2.7], "area_angstrom2": 112.8, "formula": "Ga49Re102Sb47", "electron_barrier_eV": 0.47, "hole_barrier_eV": 0.07, "interface_energy_J_per_m2": 1.37, "rough_electron_barriers_at_the_semiconductors_upper_and_lower_faces_from_the_field_in_its_middle_eV": [0.55, 0.39], "depth_of_the_deepest_atom_whose_bonding_differs_from_the_bulks_angstrom": 4.7, "k_mesh": [4, 2, 1], "largest_force_eV_per_angstrom": 0.098, "relaxation_settled": true, "thickest_mixed_layer_angstrom": 0.0, "contact_atoms": 102, "contact_atoms_over_3.6_angstrom_from_the_semiconductors": 68, "structure_from_the_learned_potential": {"lattice_angstrom": [[4.336, 8.672, 0.0], [-8.672, 8.672, 0.0], [3.23, -3.263, 36.92]], "species": ["Re", "Re", "Re", "Re", "Re", "Re", "Re", "Re", "Re", "Re", "Re", "Re", "Re", "Re", "Re", "Re", "Re", "Re", "Re", "Re", "Re", "Re", "Re", "Re", "Re", "Re", "Re", "Re", "Re", "Re", "Re", "Re", "Re", "Re", "Ga", "Ga", "Ga", "Ga", "Ga", "Ga", "Ga", "Ga", "Sb", "Sb", "Sb", "Sb", "Sb", "Sb", "Sb", "Sb", "Sb", "Sb", "Sb", "Ga", "Ga", "Ga", "Ga", "Ga", "Ga", "Sb", "Sb", "Sb", "Sb", "Sb", "Sb", "Ga", "Ga", "Ga", "Ga", "Ga", "Ga", "Sb", "Sb", "Sb", "Sb", "Sb", "Sb", "Ga", "Ga", "Ga", "Ga", "Ga", "Ga", "Sb", "Sb", "Sb", "Sb", "Sb", "Sb", "Ga", "Ga", "Ga", "Ga", "Ga", "Ga", "Sb", "Sb", "Sb", "Sb", "Sb", "Sb", "Ga", "Ga", "Ga", "Ga", "Ga", "Ga", "Sb", "Sb", "Sb", "Sb", "Sb", "Sb", "Ga", "Ga", "Ga", "Ga", "Ga", "Ga", "Sb", "Sb", "Sb", "Sb", "Sb", "Sb", "Ga", "Ga", "Ga", "Ga", "Ga", "Re", "Re", "Re", "Re", "Re", "Re", "Re", "Re", "Re", "Re", "Re", "Re", "Re", "Re", "Re", "Re", "Re", "Re", "Re", "Re", "Re", "Re", "Re", "Re", "Re", "Re", "Re", "Re", "Re", "Re", "Re", "Re", "Re", "Re", "Re", "Re", "Re", "Re", "Re", "Re", "Re", "Re", "Re", "Re", "Re", "Re", "Re", "Re", "Re", "Re", "Re", "Re", "Re", "Re", "Re", "Re", "Re", "Re", "Re", "Re", "Re", "Re", "Re", "Re", "Re", "Re", "Re", "Re"], "cartesian_positions_angstrom": [[2.025, 6.013, -16.844], [-2.511, 4.466, -16.831], [0.271, 3.96, -16.828], [-3.781, 14.156, -16.824], [-1.005, 13.655, -16.821], [3.859, 8.05, -16.819], [-6.361, 7.536, -16.818], [0.018, 11.084, -16.805], [-4.579, 9.58, -16.793], [-3.516, 7.014, -16.789], [-1.484, 1.918, -16.786], [-2.798, 11.607, -16.776], [-1.747, 9.047, -16.765], [1.034, 8.552, -16.765], [-5.568, 12.107, -16.763], [-0.738, 6.528, -16.759], [-7.372, 10.09, -16.743], [-5.113, 15.116, -14.782], [-3.812, 5.393, -14.72], [-4.818, 7.97, -14.715], [1.807, 4.418, -14.704], [-3.064, 10.044, -14.683], [-0.993, 4.952, -14.69], [-1.257, 12.087, -14.684], [-2.792, 2.902, -14.686], [2.627, 9.032, -14.678], [-2.264, 14.644, -14.647], [-4.042, 12.588, -14.619], [-7.662, 8.498, -14.606], [0.024, 2.421, -14.575], [-0.233, 9.535, -14.558], [-5.804, 10.524, -14.538], [0.827, 6.963, -14.532], [-2.03, 7.475, -14.508], [-3.791, 15.299, -12.588], [-1.505, 3.604, -12.546], [-6.034, 8.635, -12.513], [-2.235, 13.179, -12.501], [2.385, 5.79, -12.511], [-7.023, 11.747, -12.481], [1.272, 8.598, -12.481], [-1.956, 9.091, -12.442], [-3.854, 6.736, -12.379], [0.027, 11.321, -12.369], [-0.252, 0.842, -12.323], [-4.154, 11.022, -12.286], [-0.704, 6.33, -12.253], [2.115, 4.409, -10.142], [-6.48, 7.91, -9.931], [-2.1, 3.488, -9.896], [-2.139, 13.57, -9.872], [1.974, 9.155, -9.843], [-2.179, 9.653, -9.837], [-4.281, 8.642, -8.56], [-4.405, 12.997, -8.52], [4.31, 8.606, -8.522], [0.03, 4.264, -8.492], [-4.282, 4.303, -8.449], [-0.194, 8.714, -8.394], [0.05, 2.108, -6.921], [-0.025, 6.475, -6.96], [-0.009, 10.858, -6.834], [-4.266, 6.51, -6.934], [-4.374, 10.819, -6.954], [-4.385, 15.148, -6.922], [-2.168, 15.176, -5.366], [-6.504, 10.84, -5.366], [2.168, 6.504, -5.366], [2.168, 10.84, -5.366], [-2.168, 6.504, -5.366], [-2.168, 10.84, -5.366], [-6.504, 8.672, -3.833], [-6.504, 13.008, -3.833], [2.168, 8.672, -3.833], [-2.168, 4.336, -3.833], [-2.168, 8.672, -3.833], [-2.168, 13.008, -3.833], [0.0, 13.008, -2.3], [-4.336, 8.672, -2.3], [-4.336, 13.008, -2.3], [4.336, 8.672, -2.3], [0.0, 4.336, -2.3], [0.0, 8.672, -2.3], [-4.336, 6.504, -0.766], [-4.336, 10.84, -0.766], [-4.336, 15.176, -0.766], [0.0, 2.168, -0.766], [0.0, 6.504, -0.766], [0.0, 10.84, -0.766], [2.168, 10.84, 0.766], [-2.168, 6.504, 0.766], [-2.168, 10.84, 0.766], [-2.168, 15.176, 0.766], [-6.504, 10.84, 0.766], [2.168, 6.504, 0.766], [-2.168, 4.336, 2.3], [-2.168, 8.672, 2.3], [-2.168, 13.008, 2.3], [-6.504, 8.672, 2.3], [-6.504, 13.008, 2.3], [2.168, 8.672, 2.3], [4.336, 8.672, 3.833], [0.0, 4.336, 3.833], [0.0, 8.672, 3.833], [0.0, 13.008, 3.833], [-4.336, 8.672, 3.833], [-4.336, 13.008, 3.833], [0.0, 2.168, 5.366], [0.0, 6.504, 5.366], [0.0, 10.84, 5.366], [-4.336, 6.504, 5.366], [-4.336, 10.84, 5.366], [-4.336, 15.176, 5.366], [-2.174, 15.068, 6.8], [-6.511, 10.97, 6.872], [2.082, 6.563, 7.07], [2.16, 10.944, 6.989], [-2.097, 7.46, 6.698], [-2.168, 9.985, 6.702], [1.688, 8.742, 8.828], [1.136, 4.489, 8.89], [-3.922, 16.97, 8.921], [-4.335, 12.54, 8.939], [-4.246, 8.196, 8.983], [-0.243, 12.623, 8.947], [-1.703, 3.516, 9.074], [-1.175, 7.562, 9.065], [-2.338, 14.577, 9.135], [-6.299, 10.194, 9.129], [-2.196, 10.553, 9.089], [-6.169, 11.966, 11.085], [3.196, 7.849, 11.147], [0.389, 8.367, 11.187], [-2.4, 8.874, 11.13], [-0.318, 3.767, 11.223], [-3.111, 4.286, 11.222], [-0.585, 10.932, 11.241], [2.22, 10.395, 11.266], [-7.981, 9.908, 11.252], [-6.936, 7.375, 11.262], [-4.126, 6.805, 11.314], [-4.372, 14.024, 11.297], [1.467, 5.849, 11.291], [-1.548, 13.457, 11.307], [-3.373, 11.441, 11.321], [-1.349, 6.278, 11.322], [-5.136, 9.388, 11.336], [1.959, 8.835, 13.359], [-3.918, 17.008, 13.36], [1.223, 4.245, 13.36], [-0.839, 9.346, 13.38], [0.954, 11.389, 13.378], [-4.687, 12.426, 13.386], [-2.611, 7.323, 13.385], [-0.586, 2.204, 13.381], [-6.458, 10.39, 13.392], [-5.418, 7.82, 13.412], [-1.843, 11.895, 13.406], [0.182, 6.808, 13.399], [-3.612, 9.853, 13.413], [-2.869, 14.46, 13.424], [2.987, 6.303, 13.407], [-4.388, 5.253, 13.44], [-1.582, 4.742, 13.441], [-0.572, 10.899, 15.649], [-1.597, 13.456, 15.678], [-6.958, 7.34, 15.666], [-4.408, 13.968, 15.644], [3.245, 7.845, 15.662], [2.232, 10.385, 15.635], [-3.118, 4.264, 15.674], [-4.134, 6.826, 15.648], [-5.169, 9.382, 15.65], [-7.972, 9.876, 15.637], [-0.305, 3.752, 15.657], [-1.338, 6.314, 15.663], [-2.353, 8.863, 15.676], [-3.39, 11.42, 15.654], [-6.194, 11.925, 15.665], [1.461, 5.797, 15.634], [0.446, 8.354, 15.651], [-0.83, 9.342, 17.861], [-1.849, 11.898, 17.862], [-2.888, 14.455, 17.875], [-4.668, 12.421, 17.857], [2.99, 6.286, 17.867], [1.971, 8.837, 17.859], [0.956, 11.389, 17.846], [-4.398, 5.281, 17.86], [-5.416, 7.811, 17.857], [-3.891, 16.998, 17.861], [-0.576, 2.207, 17.855], [-1.583, 4.755, 17.871], [-2.621, 7.306, 17.873], [-3.632, 9.854, 17.865], [-6.437, 10.377, 17.866], [1.218, 4.251, 17.869], [0.2, 6.793, 17.882]]}, "structure_relaxed_in_r2scan": {"lattice_angstrom": [[4.336, 8.672, 0.0], [-8.672, 8.672, 0.0], [3.248, -3.21, 36.943]], "species": ["Re", "Re", "Re", "Re", "Re", "Re", "Re", "Re", "Re", "Re", "Re", "Re", "Re", "Re", "Re", "Re", "Re", "Re", "Re", "Re", "Re", "Re", "Re", "Re", "Re", "Re", "Re", "Re", "Re", "Re", "Re", "Re", "Re", "Re", "Ga", "Ga", "Ga", "Ga", "Ga", "Ga", "Ga", "Ga", "Sb", "Sb", "Sb", "Sb", "Sb", "Sb", "Sb", "Sb", "Sb", "Sb", "Sb", "Ga", "Ga", "Ga", "Ga", "Ga", "Ga", "Sb", "Sb", "Sb", "Sb", "Sb", "Sb", "Ga", "Ga", "Ga", "Ga", "Ga", "Ga", "Sb", "Sb", "Sb", "Sb", "Sb", "Sb", "Ga", "Ga", "Ga", "Ga", "Ga", "Ga", "Sb", "Sb", "Sb", "Sb", "Sb", "Sb", "Ga", "Ga", "Ga", "Ga", "Ga", "Ga", "Sb", "Sb", "Sb", "Sb", "Sb", "Sb", "Ga", "Ga", "Ga", "Ga", "Ga", "Ga", "Sb", "Sb", "Sb", "Sb", "Sb", "Sb", "Ga", "Ga", "Ga", "Ga", "Ga", "Ga", "Sb", "Sb", "Sb", "Sb", "Sb", "Sb", "Ga", "Ga", "Ga", "Ga", "Ga", "Re", "Re", "Re", "Re", "Re", "Re", "Re", "Re", "Re", "Re", "Re", "Re", "Re", "Re", "Re", "Re", "Re", "Re", "Re", "Re", "Re", "Re", "Re", "Re", "Re", "Re", "Re", "Re", "Re", "Re", "Re", "Re", "Re", "Re", "Re", "Re", "Re", "Re", "Re", "Re", "Re", "Re", "Re", "Re", "Re", "Re", "Re", "Re", "Re", "Re", "Re", "Re", "Re", "Re", "Re", "Re", "Re", "Re", "Re", "Re", "Re", "Re", "Re", "Re", "Re", "Re", "Re", "Re"], "cartesian_positions_angstrom": [[2.043, 6.024, -16.815], [-2.521, 4.478, -16.829], [0.275, 3.978, -16.816], [-3.793, 14.183, -16.799], [-1.016, 13.667, -16.801], [3.859, 8.08, -16.828], [-6.348, 7.56, -16.807], [0.011, 11.097, -16.789], [-4.577, 9.597, -16.804], [-3.522, 7.022, -16.77], [-1.497, 1.937, -16.79], [-2.796, 11.623, -16.786], [-1.766, 9.058, -16.772], [1.035, 8.568, -16.791], [-5.578, 12.135, -16.773], [-0.742, 6.536, -16.75], [-7.383, 10.107, -16.748], [-5.105, 15.153, -14.766], [-3.812, 5.429, -14.715], [-4.824, 7.996, -14.717], [1.819, 4.452, -14.705], [-3.054, 10.056, -14.705], [-0.995, 4.969, -14.707], [-1.26, 12.107, -14.689], [-2.799, 2.939, -14.7], [2.602, 9.05, -14.717], [-2.262, 14.661, -14.668], [-4.053, 12.608, -14.663], [-7.65, 8.526, -14.653], [0.023, 2.44, -14.623], [-0.232, 9.553, -14.627], [-5.807, 10.556, -14.616], [0.81, 6.992, -14.619], [-2.025, 7.503, -14.565], [-3.74, 15.355, -12.594], [-1.551, 3.637, -12.544], [-6.037, 8.674, -12.52], [-2.237, 13.194, -12.518], [2.414, 5.802, -12.495], [-7.055, 11.769, -12.502], [1.279, 8.603, -12.484], [-1.999, 9.076, -12.438], [-3.853, 6.766, -12.376], [0.006, 11.266, -12.372], [-0.277, 0.822, -12.388], [-4.17, 11.037, -12.335], [-0.653, 6.367, -12.263], [2.115, 4.391, -10.149], [-6.52, 7.907, -9.924], [-2.105, 3.484, -9.889], [-2.139, 13.564, -9.857], [1.971, 9.177, -9.825], [-2.19, 9.584, -9.836], [-4.29, 8.606, -8.535], [-4.398, 12.979, -8.498], [4.28, 8.597, -8.484], [0.017, 4.26, -8.469], [-4.276, 4.282, -8.43], [-0.191, 8.693, -8.37], [0.052, 2.103, -6.907], [-0.024, 6.462, -6.936], [-0.018, 10.835, -6.827], [-4.275, 6.487, -6.917], [-4.365, 10.795, -6.946], [-4.386, 15.134, -6.904], [-2.168, 15.176, -5.366], [-6.504, 10.84, -5.366], [2.168, 6.504, -5.366], [2.168, 10.84, -5.366], [-2.168, 6.504, -5.366], [-2.168, 10.84, -5.366], [-6.504, 8.672, -3.833], [-6.504, 13.008, -3.833], [2.168, 8.672, -3.833], [-2.168, 4.336, -3.833], [-2.168, 8.672, -3.833], [-2.168, 13.008, -3.833], [0.0, 13.008, -2.3], [-4.336, 8.672, -2.3], [-4.336, 13.008, -2.3], [4.336, 8.672, -2.3], [0.0, 4.336, -2.3], [0.0, 8.672, -2.3], [-4.336, 6.504, -0.766], [-4.336, 10.84, -0.766], [-4.336, 15.176, -0.766], [0.0, 2.168, -0.766], [0.0, 6.504, -0.766], [0.0, 10.84, -0.766], [2.168, 10.84, 0.766], [-2.168, 6.504, 0.766], [-2.168, 10.84, 0.766], [-2.168, 15.176, 0.766], [-6.504, 10.84, 0.766], [2.168, 6.504, 0.766], [-2.168, 4.336, 2.3], [-2.168, 8.672, 2.3], [-2.168, 13.008, 2.3], [-6.504, 8.672, 2.3], [-6.504, 13.008, 2.3], [2.168, 8.672, 2.3], [4.336, 8.672, 3.833], [0.0, 4.336, 3.833], [0.0, 8.672, 3.833], [0.0, 13.008, 3.833], [-4.336, 8.672, 3.833], [-4.336, 13.008, 3.833], [0.0, 2.168, 5.366], [0.0, 6.504, 5.366], [0.0, 10.84, 5.366], [-4.336, 6.504, 5.366], [-4.336, 10.84, 5.366], [-4.336, 15.176, 5.366], [-2.169, 14.995, 6.793], [-6.514, 10.836, 6.82], [2.08, 6.558, 7.03], [2.17, 10.94, 6.999], [-2.098, 7.47, 6.695], [-2.167, 10.023, 6.694], [1.689, 8.663, 8.776], [1.085, 4.495, 8.902], [-3.946, 17.047, 8.941], [-4.343, 12.545, 8.952], [-4.226, 8.252, 9.025], [-0.228, 12.67, 8.98], [-1.727, 3.525, 9.082], [-1.146, 7.64, 9.091], [-2.409, 14.602, 9.145], [-6.324, 10.285, 9.134], [-2.165, 10.541, 9.106], [-6.169, 11.972, 11.146], [3.213, 7.844, 11.202], [0.413, 8.383, 11.217], [-2.404, 8.882, 11.169], [-0.331, 3.785, 11.254], [-3.107, 4.306, 11.263], [-0.584, 10.941, 11.272], [2.233, 10.396, 11.293], [-7.977, 9.92, 11.271], [-6.937, 7.382, 11.28], [-4.132, 6.811, 11.313], [-4.37, 14.028, 11.296], [1.48, 5.851, 11.301], [-1.564, 13.469, 11.312], [-3.36, 11.456, 11.335], [-1.348, 6.295, 11.321], [-5.151, 9.41, 11.34], [1.961, 8.843, 13.348], [-3.905, 17.02, 13.359], [1.227, 4.27, 13.349], [-0.836, 9.341, 13.363], [0.966, 11.393, 13.374], [-4.682, 12.436, 13.379], [-2.606, 7.32, 13.375], [-0.571, 2.218, 13.386], [-6.448, 10.401, 13.381], [-5.414, 7.831, 13.417], [-1.838, 11.89, 13.418], [0.186, 6.82, 13.394], [-3.611, 9.859, 13.408], [-2.85, 14.465, 13.402], [3.004, 6.312, 13.428], [-4.391, 5.255, 13.428], [-1.574, 4.748, 13.419], [-0.563, 10.944, 15.689], [-1.59, 13.501, 15.709], [-6.949, 7.378, 15.688], [-4.395, 14.011, 15.679], [3.249, 7.888, 15.696], [2.238, 10.429, 15.678], [-3.112, 4.316, 15.704], [-4.128, 6.868, 15.683], [-5.161, 9.422, 15.693], [-7.965, 9.915, 15.687], [-0.299, 3.795, 15.692], [-1.335, 6.354, 15.7], [-2.349, 8.906, 15.708], [-3.383, 11.462, 15.692], [-6.185, 11.965, 15.693], [1.464, 5.845, 15.673], [0.454, 8.398, 15.687], [-0.816, 9.359, 17.841], [-1.837, 11.912, 17.844], [-2.875, 14.463, 17.864], [-4.659, 12.429, 17.835], [3.0, 6.309, 17.843], [1.983, 8.859, 17.846], [0.961, 11.404, 17.84], [-4.382, 5.287, 17.841], [-5.407, 7.826, 17.838], [-3.881, 17.012, 17.849], [-0.567, 2.221, 17.833], [-1.576, 4.77, 17.85], [-2.607, 7.321, 17.861], [-3.62, 9.869, 17.845], [-6.428, 10.387, 17.853], [1.225, 4.267, 17.849], [0.211, 6.808, 17.859]]}}, {"contact_face": "(10-10)", "contact_strains_percent": [4.8, -2.8], "area_angstrom2": 75.2, "formula": "Ga37Re70Sb35", "electron_barrier_eV": 0.57, "hole_barrier_eV": -0.03, "interface_energy_J_per_m2": 1.41, "rough_electron_barriers_at_the_semiconductors_upper_and_lower_faces_from_the_field_in_its_middle_eV": [0.88, 0.25], "k_mesh": [4, 4, 1], "largest_force_eV_per_angstrom": 0.066, "relaxation_settled": true, "thickest_mixed_layer_angstrom": 0.1, "contact_atoms": 70, "contact_atoms_over_3.6_angstrom_from_the_semiconductors": 44, "structure_from_the_learned_potential": {"lattice_angstrom": [[8.672, 0.0, 0.0], [0.0, 8.672, 0.0], [3.476, -0.419, 40.983]], "species": ["Re", "Re", "Re", "Re", "Re", "Re", "Re", "Re", "Re", "Re", "Re", "Re", "Re", "Re", "Re", "Re", "Re", "Re", "Re", "Re", "Re", "Re", "Re", "Re", "Ga", "Sb", "Sb", "Ga", "Ga", "Ga", "Sb", "Ga", "Sb", "Sb", "Sb", "Sb", "Sb", "Ga", "Ga", "Ga", "Ga", "Sb", "Sb", "Sb", "Sb", "Ga", "Ga", "Ga", "Ga", "Sb", "Sb", "Sb", "Sb", "Ga", "Ga", "Ga", "Ga", "Sb", "Sb", "Sb", "Sb", "Ga", "Ga", "Ga", "Ga", "Sb", "Sb", "Sb", "Sb", "Ga", "Ga", "Ga", "Ga", "Sb", "Sb", "Sb", "Sb", "Ga", "Ga", "Ga", "Ga", "Sb", "Sb", "Sb", "Sb", "Ga", "Ga", "Ga", "Ga", "Sb", "Sb", "Sb", "Ga", "Ga", "Re", "Re", "Ga", "Ga", "Re", "Re", "Re", "Re", "Re", "Re", "Re", "Re", "Re", "Re", "Re", "Re", "Re", "Re", "Re", "Re", "Re", "Re", "Re", "Re", "Re", "Re", "Re", "Re", "Re", "Re", "Re", "Re", "Re", "Re", "Re", "Re", "Re", "Re", "Re", "Re", "Re", "Re", "Re", "Re", "Re", "Re", "Re", "Re"], "cartesian_positions_angstrom": [[1.578, 6.923, -17.616], [7.359, 6.922, -17.608], [4.464, 6.925, -17.604], [4.47, 2.589, -17.571], [7.346, 2.589, -17.572], [1.576, 2.591, -17.57], [0.132, 0.438, -16.863], [3.023, 0.432, -16.849], [3.023, 4.751, -16.849], [0.129, 4.744, -16.842], [5.904, 0.427, -16.845], [5.903, 4.749, -16.839], [0.119, 6.916, -15.297], [3.034, 6.931, -15.289], [5.896, 6.914, -15.268], [3.011, 2.604, -15.242], [0.122, 2.599, -15.234], [5.906, 2.589, -15.226], [7.354, 0.365, -14.591], [1.603, 0.408, -14.552], [7.352, 4.786, -14.524], [4.453, 4.788, -14.509], [1.581, 4.785, -14.51], [4.443, 0.398, -14.498], [1.592, 6.968, -12.99], [4.494, 6.924, -12.733], [7.458, 6.932, -12.73], [0.071, 1.216, -12.666], [5.992, 1.283, -12.601], [5.817, 3.787, -12.587], [0.116, 3.82, -12.452], [3.041, 4.093, -12.431], [2.987, 1.408, -12.403], [2.198, 7.942, -10.204], [6.468, 0.823, -9.958], [2.277, 4.928, -9.887], [6.436, 3.765, -9.854], [0.07, 0.005, -8.598], [4.29, 8.67, -8.554], [0.041, 4.325, -8.475], [4.322, 4.325, -8.331], [4.389, 6.549, -6.901], [4.275, 2.119, -6.886], [-0.043, 6.526, -6.955], [0.058, 2.141, -6.938], [6.504, 2.168, -5.366], [6.504, 6.504, -5.366], [2.168, 2.168, -5.366], [2.168, 6.504, -5.366], [6.504, 4.336, -3.833], [6.504, 8.672, -3.833], [2.168, 4.336, -3.833], [2.168, 8.672, -3.833], [0.0, 0.0, -2.3], [0.0, 4.336, -2.3], [4.336, 0.0, -2.3], [4.336, 4.336, -2.3], [0.0, 2.168, -0.766], [0.0, 6.504, -0.766], [4.336, 2.168, -0.766], [4.336, 6.504, -0.766], [2.168, 6.504, 0.766], [2.168, 2.168, 0.766], [6.504, 6.504, 0.766], [6.504, 2.168, 0.766], [2.168, 8.672, 2.3], [2.168, 4.336, 2.3], [6.504, 8.672, 2.3], [6.504, 4.336, 2.3], [4.336, 4.336, 3.833], [4.336, 0.0, 3.833], [0.0, 4.336, 3.833], [0.0, 0.0, 3.833], [4.336, 6.504, 5.366], [4.336, 2.168, 5.366], [0.0, 6.504, 5.366], [0.0, 2.168, 5.366], [6.504, 2.164, 6.929], [6.504, 6.504, 6.824], [2.168, 2.163, 6.994], [2.168, 6.502, 6.918], [6.512, 4.402, 8.401], [6.493, 8.6, 8.406], [2.251, 8.62, 8.546], [2.08, 4.381, 8.539], [4.32, 5.323, 9.611], [0.006, 7.677, 9.618], [4.432, 7.813, 9.95], [8.57, 5.185, 9.947], [6.493, 2.166, 11.506], [4.813, 4.522, 12.226], [8.173, 8.479, 12.23], [8.221, 4.417, 12.297], [4.767, 8.588, 12.298], [7.98, 2.174, 13.86], [5.003, 2.156, 13.863], [2.154, 2.165, 13.979], [2.159, 6.502, 14.038], [8.028, 6.455, 14.041], [4.96, 6.545, 14.039], [6.493, 8.634, 14.628], [6.491, 4.365, 14.628], [3.592, 0.03, 14.648], [0.72, 4.3, 14.65], [3.555, 4.307, 14.664], [0.756, 0.019, 14.666], [6.49, 2.163, 16.129], [6.492, 6.499, 16.224], [0.635, 2.149, 16.313], [3.676, 2.179, 16.316], [0.64, 6.517, 16.337], [3.673, 6.482, 16.338], [7.928, 4.318, 16.983], [5.058, 0.011, 16.984], [5.062, 4.32, 16.992], [7.924, 0.009, 16.992], [2.172, -0.01, 17.006], [2.142, 4.34, 17.007], [7.928, 6.5, 18.64], [7.925, 2.17, 18.629], [5.056, 6.505, 18.64], [5.058, 2.164, 18.63], [2.155, 6.503, 18.649], [2.154, 2.167, 18.619], [6.492, -0.002, 19.396], [6.494, 4.336, 19.397], [3.611, 0.003, 19.384], [3.607, 4.33, 19.38], [0.706, 0.003, 19.378], [0.701, 4.331, 19.385], [6.492, 6.503, 21.008], [6.491, 2.17, 21.012], [3.598, 6.503, 20.997], [3.599, 2.169, 21.002], [0.708, 6.506, 20.997], [0.709, 2.166, 21.003], [5.048, 0.006, 21.752], [5.044, 4.332, 21.756], [2.155, 0.002, 21.75], [2.156, 4.334, 21.755], [7.941, 0.005, 21.754], [7.942, 4.333, 21.758]]}, "structure_relaxed_in_r2scan": {"lattice_angstrom": [[8.672, 0.0, 0.0], [0.0, 8.672, 0.0], [3.467, -0.439, 40.948]], "species": ["Re", "Re", "Re", "Re", "Re", "Re", "Re", "Re", "Re", "Re", "Re", "Re", "Re", "Re", "Re", "Re", "Re", "Re", "Re", "Re", "Re", "Re", "Re", "Re", "Ga", "Sb", "Sb", "Ga", "Ga", "Ga", "Sb", "Ga", "Sb", "Sb", "Sb", "Sb", "Sb", "Ga", "Ga", "Ga", "Ga", "Sb", "Sb", "Sb", "Sb", "Ga", "Ga", "Ga", "Ga", "Sb", "Sb", "Sb", "Sb", "Ga", "Ga", "Ga", "Ga", "Sb", "Sb", "Sb", "Sb", "Ga", "Ga", "Ga", "Ga", "Sb", "Sb", "Sb", "Sb", "Ga", "Ga", "Ga", "Ga", "Sb", "Sb", "Sb", "Sb", "Ga", "Ga", "Ga", "Ga", "Sb", "Sb", "Sb", "Sb", "Ga", "Ga", "Ga", "Ga", "Sb", "Sb", "Sb", "Ga", "Ga", "Re", "Re", "Ga", "Ga", "Re", "Re", "Re", "Re", "Re", "Re", "Re", "Re", "Re", "Re", "Re", "Re", "Re", "Re", "Re", "Re", "Re", "Re", "Re", "Re", "Re", "Re", "Re", "Re", "Re", "Re", "Re", "Re", "Re", "Re", "Re", "Re", "Re", "Re", "Re", "Re", "Re", "Re", "Re", "Re", "Re", "Re", "Re", "Re"], "cartesian_positions_angstrom": [[1.586, 6.937, -17.613], [7.377, 6.951, -17.612], [4.464, 6.936, -17.601], [4.473, 2.614, -17.553], [7.353, 2.594, -17.571], [1.588, 2.604, -17.55], [0.143, 0.466, -16.872], [3.032, 0.452, -16.866], [3.017, 4.762, -16.847], [0.143, 4.754, -16.861], [5.912, 0.433, -16.868], [5.915, 4.762, -16.851], [0.128, 6.913, -15.315], [3.045, 6.942, -15.286], [5.903, 6.928, -15.294], [3.034, 2.599, -15.227], [0.128, 2.648, -15.232], [5.914, 2.59, -15.245], [7.36, 0.373, -14.6], [1.608, 0.4, -14.596], [7.35, 4.8, -14.546], [4.468, 4.776, -14.522], [1.589, 4.829, -14.525], [4.47, 0.411, -14.514], [1.596, 7.021, -12.967], [4.508, 6.92, -12.769], [7.474, 6.941, -12.768], [0.115, 1.309, -12.751], [6.034, 1.241, -12.586], [5.842, 3.813, -12.582], [0.133, 3.862, -12.453], [3.035, 4.123, -12.443], [2.976, 1.427, -12.435], [2.173, 7.858, -10.182], [6.437, 0.813, -9.939], [2.296, 4.889, -9.886], [6.399, 3.739, -9.855], [0.052, -0.006, -8.596], [4.258, 8.643, -8.545], [0.032, 4.318, -8.49], [4.322, 4.314, -8.287], [4.388, 6.541, -6.885], [4.27, 2.092, -6.882], [-0.051, 6.516, -6.959], [0.053, 2.134, -6.949], [6.504, 2.168, -5.366], [6.504, 6.504, -5.366], [2.168, 2.168, -5.366], [2.168, 6.504, -5.366], [6.504, 4.336, -3.833], [6.504, 8.672, -3.833], [2.168, 4.336, -3.833], [2.168, 8.672, -3.833], [0.0, 0.0, -2.3], [0.0, 4.336, -2.3], [4.336, 0.0, -2.3], [4.336, 4.336, -2.3], [0.0, 2.168, -0.766], [0.0, 6.504, -0.766], [4.336, 2.168, -0.766], [4.336, 6.504, -0.766], [2.168, 6.504, 0.766], [2.168, 2.168, 0.766], [6.504, 6.504, 0.766], [6.504, 2.168, 0.766], [2.168, 8.672, 2.3], [2.168, 4.336, 2.3], [6.504, 8.672, 2.3], [6.504, 4.336, 2.3], [4.336, 4.336, 3.833], [4.336, 0.0, 3.833], [0.0, 4.336, 3.833], [0.0, 0.0, 3.833], [4.336, 6.504, 5.366], [4.336, 2.168, 5.366], [0.0, 6.504, 5.366], [0.0, 2.168, 5.366], [6.504, 2.165, 6.929], [6.504, 6.503, 6.825], [2.168, 2.163, 6.986], [2.168, 6.501, 6.928], [6.515, 4.396, 8.408], [6.49, 8.607, 8.411], [2.241, 8.634, 8.559], [2.091, 4.365, 8.556], [4.334, 5.336, 9.62], [-0.003, 7.664, 9.624], [4.43, 7.825, 9.954], [8.574, 5.174, 9.954], [6.495, 2.169, 11.557], [4.752, 4.501, 12.227], [8.242, 8.505, 12.229], [8.219, 4.369, 12.29], [4.777, 8.633, 12.29], [7.997, 2.171, 13.898], [4.994, 2.159, 13.898], [2.16, 2.165, 13.96], [2.161, 6.502, 14.014], [8.04, 6.455, 14.04], [4.953, 6.549, 14.041], [6.519, 8.586, 14.618], [6.475, 4.415, 14.621], [3.629, 0.033, 14.671], [0.692, 4.297, 14.671], [3.563, 4.305, 14.686], [0.759, 0.026, 14.689], [6.493, 2.164, 16.122], [6.496, 6.502, 16.255], [0.669, 2.154, 16.323], [3.648, 2.181, 16.326], [0.658, 6.514, 16.341], [3.661, 6.487, 16.342], [7.932, 4.318, 16.968], [5.059, 0.013, 16.971], [5.061, 4.317, 16.962], [7.933, 0.011, 16.963], [2.181, -0.02, 17.006], [2.139, 4.355, 17.008], [7.927, 6.498, 18.624], [7.923, 2.173, 18.614], [5.066, 6.502, 18.621], [5.063, 2.163, 18.618], [2.16, 6.505, 18.651], [2.159, 2.161, 18.608], [6.504, 0.002, 19.357], [6.491, 4.329, 19.36], [3.614, 0.001, 19.362], [3.604, 4.329, 19.355], [0.709, 0.003, 19.357], [0.71, 4.326, 19.366], [6.502, 6.51, 20.987], [6.498, 2.16, 21.008], [3.608, 6.491, 20.983], [3.606, 2.177, 20.994], [0.705, 6.506, 20.972], [0.709, 2.166, 20.99], [5.056, -0.002, 21.722], [5.06, 4.33, 21.724], [2.162, -0.005, 21.723], [2.159, 4.336, 21.737], [7.933, 0.004, 21.731], [7.931, 4.33, 21.736]]}}, {"contact_face": "(10-11)", "contact_strains_percent": [3.4, -2.2], "area_angstrom2": 112.8, "formula": "Ga55Re109Sb48", "electron_barrier_eV": 0.45, "hole_barrier_eV": 0.08, "interface_energy_J_per_m2": 1.63, "rough_electron_barriers_at_the_semiconductors_upper_and_lower_faces_from_the_field_in_its_middle_eV": [0.68, 0.23], "k_mesh": [4, 2, 1], "largest_force_eV_per_angstrom": 0.105, "relaxation_settled": true, "thickest_mixed_layer_angstrom": 0.2, "contact_atoms": 109, "contact_atoms_over_3.6_angstrom_from_the_semiconductors": 69, "structure_from_the_learned_potential": {"lattice_angstrom": [[8.672, 0.0, 0.0], [0.0, 13.008, 0.0], [-3.03, -1.522, 39.519]], "species": ["Re", "Re", "Re", "Re", "Re", "Re", "Re", "Re", "Re", "Re", "Re", "Re", "Re", "Re", "Re", "Re", "Re", "Re", "Re", "Re", "Re", "Re", "Re", "Re", "Ga", "Ga", "Re", "Re", "Re", "Re", "Re", "Re", "Ga", "Ga", "Ga", "Ga", "Sb", "Ga", "Sb", "Ga", "Sb", "Sb", "Sb", "Sb", "Ga", "Ga", "Ga", "Ga", "Ga", "Ga", "Sb", "Sb", "Sb", "Sb", "Sb", "Sb", "Ga", "Ga", "Ga", "Ga", "Ga", "Ga", "Sb", "Sb", "Sb", "Sb", "Sb", "Sb", "Ga", "Ga", "Ga", "Ga", "Ga", "Ga", "Sb", "Sb", "Sb", "Sb", "Sb", "Sb", "Ga", "Ga", "Ga", "Ga", "Ga", "Ga", "Sb", "Sb", "Sb", "Sb", "Sb", "Sb", "Ga", "Ga", "Ga", "Ga", "Ga", "Ga", "Sb", "Sb", "Sb", "Sb", "Sb", "Sb", "Ga", "Ga", "Ga", "Ga", "Ga", "Ga", "Sb", "Sb", "Sb", "Sb", "Sb", "Sb", "Ga", "Ga", "Ga", "Ga", "Ga", "Ga", "Sb", "Sb", "Ga", "Sb", "Sb", "Ga", "Ga", "Sb", "Sb", "Ga", "Re", "Re", "Re", "Re", "Re", "Re", "Re", "Ga", "Re", "Re", "Re", "Re", "Re", "Re", "Re", "Re", "Re", "Re", "Re", "Re", "Re", "Re", "Re", "Re", "Re", "Re", "Re", "Re", "Re", "Re", "Re", "Re", "Re", "Re", "Re", "Re", "Re", "Re", "Re", "Re", "Re", "Re", "Re", "Re", "Re", "Re", "Re", "Re", "Re", "Re", "Re", "Re", "Re", "Re", "Re", "Re", "Re", "Re", "Re", "Re", "Re", "Re", "Re", "Re", "Re", "Re", "Re", "Re", "Re", "Re", "Re", "Re", "Re", "Re", "Re", "Re", "Re", "Re", "Re", "Re"], "cartesian_positions_angstrom": [[8.267, 3.998, -15.052], [3.949, 7.246, -15.011], [1.679, 2.274, -14.983], [3.839, 0.667, -14.968], [6.034, 5.518, -14.964], [8.211, 10.431, -14.914], [1.678, 8.763, -14.891], [6.021, 12.068, -14.884], [1.268, 6.097, -14.66], [7.753, 1.197, -14.658], [3.423, 4.462, -14.667], [5.556, 2.823, -14.662], [5.618, 9.368, -14.542], [1.237, 12.586, -14.512], [3.402, 10.953, -14.505], [7.761, 7.667, -14.511], [1.335, 4.036, -12.938], [5.688, 7.208, -12.881], [3.468, 2.446, -12.902], [5.641, 0.833, -12.877], [1.264, 10.418, -12.85], [3.493, 8.82, -12.855], [7.872, 5.606, -12.835], [7.782, 12.17, -12.768], [7.445, 3.027, -12.759], [3.221, 6.185, -12.658], [5.344, 4.548, -12.607], [3.09, 12.869, -12.578], [7.457, 9.468, -12.573], [0.887, 1.44, -12.579], [5.274, 11.118, -12.504], [0.98, 7.728, -12.444], [3.173, 10.806, -11.092], [0.99, 12.299, -10.999], [5.256, 8.849, -10.949], [3.55, 4.126, -10.868], [7.41, 1.284, -10.743], [7.627, 7.674, -10.734], [1.087, 5.453, -10.662], [4.882, 12.95, -10.57], [2.471, 1.65, -10.332], [7.026, 10.986, -10.285], [6.442, 5.239, -10.201], [2.041, 8.73, -10.038], [0.276, 12.854, -8.605], [4.437, 8.681, -8.596], [4.237, 4.48, -8.516], [8.456, 4.379, -8.471], [8.441, 8.593, -8.486], [4.357, 0.099, -8.252], [4.366, 2.315, -6.897], [4.326, 6.588, -6.928], [4.311, 10.824, -6.939], [0.03, 2.092, -7.02], [-0.006, 6.492, -6.864], [-0.008, 10.781, -6.915], [6.504, 10.84, -5.366], [6.504, 2.168, -5.366], [6.504, 6.504, -5.366], [2.168, 10.84, -5.366], [2.168, 2.168, -5.366], [2.168, 6.504, -5.366], [6.504, 13.008, -3.833], [6.504, 4.336, -3.833], [6.504, 8.672, -3.833], [2.168, 13.008, -3.833], [2.168, 4.336, -3.833], [2.168, 8.672, -3.833], [0.0, 8.672, -2.3], [0.0, 0.0, -2.3], [0.0, 4.336, -2.3], [4.336, 8.672, -2.3], [4.336, 0.0, -2.3], [4.336, 4.336, -2.3], [0.0, 10.84, -0.766], [0.0, 2.168, -0.766], [0.0, 6.504, -0.766], [4.336, 10.84, -0.766], [4.336, 2.168, -0.766], [4.336, 6.504, -0.766], [2.168, 6.504, 0.766], [2.168, 10.84, 0.766], [2.168, 2.168, 0.766], [6.504, 6.504, 0.766], [6.504, 10.84, 0.766], [6.504, 2.168, 0.766], [2.168, 8.672, 2.3], [2.168, 13.008, 2.3], [2.168, 4.336, 2.3], [6.504, 8.672, 2.3], [6.504, 13.008, 2.3], [6.504, 4.336, 2.3], [4.336, 4.336, 3.833], [4.336, 8.672, 3.833], [4.336, 0.0, 3.833], [0.0, 4.336, 3.833], [0.0, 8.672, 3.833], [0.0, 0.0, 3.833], [4.336, 6.504, 5.366], [4.336, 10.84, 5.366], [4.336, 2.168, 5.366], [0.0, 6.504, 5.366], [0.0, 10.84, 5.366], [0.0, 2.168, 5.366], [6.509, 2.149, 6.884], [6.503, 6.453, 6.917], [6.508, 10.929, 6.931], [2.166, 2.173, 6.848], [2.168, 6.503, 6.946], [2.163, 10.807, 6.946], [2.132, 0.033, 8.384], [6.523, 8.689, 8.389], [2.206, 4.298, 8.428], [6.491, 4.273, 8.457], [6.581, 0.067, 8.535], [2.063, 8.64, 8.578], [4.288, 1.056, 9.53], [0.035, 3.437, 9.653], [4.321, 3.549, 9.864], [0.113, 0.931, 9.902], [4.377, 8.743, 10.0], [8.493, 8.678, 10.217], [5.154, 6.755, 11.896], [1.161, 10.432, 11.969], [0.112, 3.967, 12.017], [3.548, 0.471, 12.124], [6.706, 2.102, 12.255], [4.438, 3.98, 12.287], [0.477, 0.432, 12.351], [0.664, 6.984, 12.368], [4.588, 10.37, 12.398], [7.048, 8.872, 12.476], [6.992, 6.673, 14.054], [4.705, 1.968, 14.11], [2.623, 9.934, 14.186], [6.919, 0.202, 14.191], [4.738, 8.248, 14.206], [0.371, 11.634, 14.21], [0.497, 5.053, 14.225], [2.567, 3.474, 14.207], [0.13, 8.968, 14.348], [0.045, 2.385, 14.36], [4.398, 5.622, 14.362], [4.387, 12.25, 14.412], [6.6, 4.055, 14.416], [2.144, 0.838, 14.437], [6.55, 10.596, 14.448], [2.264, 7.298, 14.526], [6.638, 8.477, 16.077], [2.299, 11.77, 16.067], [6.613, 2.004, 16.12], [0.108, 6.856, 16.158], [4.464, 10.114, 16.167], [2.32, 5.252, 16.206], [0.053, 0.344, 16.208], [4.474, 3.624, 16.232], [6.206, 5.78, 16.457], [4.012, 0.939, 16.491], [1.835, 9.015, 16.517], [6.141, 12.28, 16.515], [8.322, 10.627, 16.523], [8.33, 4.132, 16.521], [4.032, 7.387, 16.563], [1.782, 2.459, 16.596], [8.401, 8.554, 18.28], [1.921, 0.439, 18.277], [8.408, 2.07, 18.282], [1.917, 6.945, 18.279], [4.056, 11.821, 18.265], [4.096, 5.328, 18.309], [6.246, 10.2, 18.269], [6.25, 3.71, 18.261], [1.474, 10.767, 18.601], [3.633, 2.634, 18.624], [1.487, 4.265, 18.626], [3.652, 9.141, 18.618], [5.809, 1.015, 18.603], [5.84, 7.526, 18.595], [7.966, 12.37, 18.634], [7.99, 5.883, 18.611], [1.566, 8.707, 20.373], [3.723, 0.547, 20.354], [1.548, 2.169, 20.364], [3.732, 7.07, 20.38], [5.883, 11.932, 20.361], [5.906, 5.457, 20.364], [8.059, 10.299, 20.38], [8.062, 3.813, 20.36], [3.283, 10.861, 20.716], [5.457, 2.752, 20.698], [3.282, 4.374, 20.722], [5.451, 9.231, 20.724], [7.617, 1.098, 20.709], [7.616, 7.616, 20.728], [1.103, 12.468, 20.72], [1.129, 6.017, 20.714], [3.359, 8.793, 22.495], [5.514, 0.656, 22.434], [3.362, 2.283, 22.442], [5.546, 7.184, 22.499], [7.676, 12.023, 22.483], [7.707, 5.536, 22.464], [1.192, 10.406, 22.495], [1.201, 3.926, 22.436], [5.093, 10.965, 22.828], [7.259, 2.827, 22.774], [5.104, 4.507, 22.792], [7.276, 9.355, 22.844], [0.77, 1.233, 22.796], [0.748, 7.739, 22.824], [2.922, 12.583, 22.79], [2.947, 6.116, 22.823]]}, "structure_relaxed_in_r2scan": {"lattice_angstrom": [[8.672, 0.0, 0.0], [0.0, 13.008, 0.0], [-2.994, -1.494, 39.549]], "species": ["Re", "Re", "Re", "Re", "Re", "Re", "Re", "Re", "Re", "Re", "Re", "Re", "Re", "Re", "Re", "Re", "Re", "Re", "Re", "Re", "Re", "Re", "Re", "Re", "Ga", "Ga", "Re", "Re", "Re", "Re", "Re", "Re", "Ga", "Ga", "Ga", "Ga", "Sb", "Ga", "Sb", "Ga", "Sb", "Sb", "Sb", "Sb", "Ga", "Ga", "Ga", "Ga", "Ga", "Ga", "Sb", "Sb", "Sb", "Sb", "Sb", "Sb", "Ga", "Ga", "Ga", "Ga", "Ga", "Ga", "Sb", "Sb", "Sb", "Sb", "Sb", "Sb", "Ga", "Ga", "Ga", "Ga", "Ga", "Ga", "Sb", "Sb", "Sb", "Sb", "Sb", "Sb", "Ga", "Ga", "Ga", "Ga", "Ga", "Ga", "Sb", "Sb", "Sb", "Sb", "Sb", "Sb", "Ga", "Ga", "Ga", "Ga", "Ga", "Ga", "Sb", "Sb", "Sb", "Sb", "Sb", "Sb", "Ga", "Ga", "Ga", "Ga", "Ga", "Ga", "Sb", "Sb", "Sb", "Sb", "Sb", "Sb", "Ga", "Ga", "Ga", "Ga", "Ga", "Ga", "Sb", "Sb", "Ga", "Sb", "Sb", "Ga", "Ga", "Sb", "Sb", "Ga", "Re", "Re", "Re", "Re", "Re", "Re", "Re", "Ga", "Re", "Re", "Re", "Re", "Re", "Re", "Re", "Re", "Re", "Re", "Re", "Re", "Re", "Re", "Re", "Re", "Re", "Re", "Re", "Re", "Re", "Re", "Re", "Re", "Re", "Re", "Re", "Re", "Re", "Re", "Re", "Re", "Re", "Re", "Re", "Re", "Re", "Re", "Re", "Re", "Re", "Re", "Re", "Re", "Re", "Re", "Re", "Re", "Re", "Re", "Re", "Re", "Re", "Re", "Re", "Re", "Re", "Re", "Re", "Re", "Re", "Re", "Re", "Re", "Re", "Re", "Re", "Re", "Re", "Re", "Re", "Re"], "cartesian_positions_angstrom": [[8.247, 4.023, -15.053], [3.951, 7.274, -15.025], [1.677, 2.282, -15.035], [3.794, 0.646, -14.977], [5.971, 5.5, -14.975], [8.196, 10.429, -14.91], [1.668, 8.774, -14.899], [6.035, 12.094, -14.876], [1.359, 6.136, -14.729], [7.78, 1.253, -14.684], [3.395, 4.452, -14.685], [5.576, 2.811, -14.694], [5.662, 9.389, -14.631], [1.219, 12.566, -14.551], [3.428, 10.964, -14.552], [7.74, 7.635, -14.566], [1.295, 4.041, -12.968], [5.689, 7.256, -12.85], [3.463, 2.483, -12.934], [5.628, 0.834, -12.914], [1.307, 10.443, -12.826], [3.51, 8.822, -12.862], [7.861, 5.647, -12.88], [7.8, 12.185, -12.813], [7.407, 3.034, -12.719], [3.228, 6.184, -12.65], [5.331, 4.574, -12.637], [3.099, 12.895, -12.633], [7.49, 9.472, -12.624], [0.88, 1.501, -12.626], [5.295, 11.124, -12.547], [1.012, 7.725, -12.503], [3.234, 10.852, -11.086], [1.019, 12.31, -10.981], [5.266, 8.879, -10.905], [3.566, 4.096, -10.869], [7.432, 1.196, -10.788], [7.65, 7.709, -10.744], [1.046, 5.475, -10.686], [4.847, 12.957, -10.615], [2.439, 1.68, -10.389], [7.084, 10.975, -10.38], [6.393, 5.368, -10.308], [2.05, 8.764, -10.167], [0.347, 12.839, -8.568], [4.46, 8.707, -8.587], [4.162, 4.497, -8.498], [8.324, 4.337, -8.505], [8.474, 8.558, -8.489], [4.48, 0.091, -8.267], [4.358, 2.315, -6.899], [4.322, 6.608, -6.922], [4.314, 10.828, -6.926], [0.028, 2.078, -7.008], [-0.006, 6.44, -6.872], [-0.003, 10.749, -6.909], [6.504, 10.84, -5.366], [6.504, 2.168, -5.366], [6.504, 6.504, -5.366], [2.168, 10.84, -5.366], [2.168, 2.168, -5.366], [2.168, 6.504, -5.366], [6.504, 13.008, -3.833], [6.504, 4.336, -3.833], [6.504, 8.672, -3.833], [2.168, 13.008, -3.833], [2.168, 4.336, -3.833], [2.168, 8.672, -3.833], [0.0, 8.672, -2.3], [0.0, 0.0, -2.3], [0.0, 4.336, -2.3], [4.336, 8.672, -2.3], [4.336, 0.0, -2.3], [4.336, 4.336, -2.3], [0.0, 10.84, -0.766], [0.0, 2.168, -0.766], [0.0, 6.504, -0.766], [4.336, 10.84, -0.766], [4.336, 2.168, -0.766], [4.336, 6.504, -0.766], [2.168, 6.504, 0.766], [2.168, 10.84, 0.766], [2.168, 2.168, 0.766], [6.504, 6.504, 0.766], [6.504, 10.84, 0.766], [6.504, 2.168, 0.766], [2.168, 8.672, 2.3], [2.168, 13.008, 2.3], [2.168, 4.336, 2.3], [6.504, 8.672, 2.3], [6.504, 13.008, 2.3], [6.504, 4.336, 2.3], [4.336, 4.336, 3.833], [4.336, 8.672, 3.833], [4.336, 0.0, 3.833], [0.0, 4.336, 3.833], [0.0, 8.672, 3.833], [0.0, 0.0, 3.833], [4.336, 6.504, 5.366], [4.336, 10.84, 5.366], [4.336, 2.168, 5.366], [0.0, 6.504, 5.366], [0.0, 10.84, 5.366], [0.0, 2.168, 5.366], [6.506, 2.125, 6.892], [6.501, 6.44, 6.923], [6.507, 10.911, 6.939], [2.169, 2.177, 6.833], [2.175, 6.498, 6.932], [2.169, 10.805, 6.94], [2.142, 0.029, 8.364], [6.473, 8.67, 8.424], [2.221, 4.305, 8.413], [6.511, 4.265, 8.453], [6.585, 0.026, 8.568], [2.079, 8.63, 8.572], [4.296, 1.02, 9.52], [0.059, 3.436, 9.642], [4.34, 3.517, 9.832], [0.126, 0.925, 9.866], [4.345, 8.676, 10.064], [8.517, 8.612, 10.184], [5.214, 6.629, 11.889], [1.041, 10.447, 11.967], [0.112, 3.922, 12.02], [3.527, 0.548, 12.137], [6.693, 2.129, 12.245], [4.438, 3.969, 12.283], [0.471, 0.503, 12.304], [0.576, 6.942, 12.375], [4.622, 10.413, 12.29], [6.96, 8.85, 12.524], [6.994, 6.652, 14.098], [4.656, 1.991, 14.115], [2.607, 9.94, 14.125], [6.846, 0.187, 14.174], [4.681, 8.255, 14.15], [0.309, 11.689, 14.186], [0.503, 4.992, 14.242], [2.568, 3.488, 14.168], [0.114, 9.011, 14.328], [0.036, 2.355, 14.354], [4.402, 5.646, 14.404], [4.35, 12.23, 14.38], [6.58, 4.032, 14.385], [2.108, 0.835, 14.422], [6.52, 10.594, 14.487], [2.233, 7.301, 14.546], [6.582, 8.468, 16.102], [2.262, 11.794, 16.086], [6.598, 2.053, 16.135], [0.104, 6.904, 16.15], [4.449, 10.138, 16.165], [2.319, 5.272, 16.199], [-0.016, 0.338, 16.253], [4.407, 3.624, 16.238], [6.198, 5.784, 16.438], [4.03, 0.959, 16.468], [1.868, 9.082, 16.452], [6.157, 12.326, 16.491], [8.332, 10.653, 16.479], [8.364, 4.184, 16.492], [4.07, 7.462, 16.53], [1.778, 2.463, 16.6], [8.412, 8.593, 18.259], [1.934, 0.492, 18.256], [8.376, 2.09, 18.286], [1.881, 6.954, 18.294], [4.024, 11.826, 18.276], [4.105, 5.393, 18.324], [6.228, 10.228, 18.265], [6.225, 3.725, 18.273], [1.485, 10.786, 18.599], [3.672, 2.678, 18.608], [1.509, 4.295, 18.601], [3.65, 9.132, 18.616], [5.797, 1.011, 18.6], [5.894, 7.578, 18.574], [8.015, 12.412, 18.608], [7.984, 5.885, 18.599], [1.565, 8.757, 20.369], [3.699, 0.58, 20.37], [1.527, 2.172, 20.375], [3.726, 7.097, 20.382], [5.9, 11.984, 20.359], [5.871, 5.458, 20.383], [8.013, 10.29, 20.411], [8.091, 3.868, 20.343], [3.37, 10.933, 20.687], [5.512, 2.806, 20.68], [3.286, 4.374, 20.72], [5.465, 9.238, 20.733], [7.646, 1.134, 20.706], [7.672, 7.648, 20.712], [1.122, 12.474, 20.726], [1.194, 6.084, 20.69], [3.347, 8.816, 22.529], [5.494, 0.661, 22.467], [3.393, 2.343, 22.447], [5.586, 7.255, 22.496], [7.706, 12.082, 22.484], [7.697, 5.568, 22.475], [1.22, 10.442, 22.51], [1.191, 3.957, 22.46], [5.136, 11.0, 22.822], [7.254, 2.823, 22.769], [5.119, 4.514, 22.801], [7.332, 9.42, 22.832], [0.84, 1.303, 22.752], [0.748, 7.722, 22.858], [2.922, 12.583, 22.783], [2.99, 6.147, 22.815]]}}, {"contact_face": "(0001)", "contact_strains_percent": [-0.6, -4.3], "area_angstrom2": 94.0, "formula": "Ga41Re102Sb38", "electron_barrier_eV": 0.41, "hole_barrier_eV": 0.13, "interface_energy_J_per_m2": 1.61, "rough_electron_barriers_at_the_semiconductors_upper_and_lower_faces_from_the_field_in_its_middle_eV": [0.5, 0.32], "k_mesh": [4, 4, 1], "largest_force_eV_per_angstrom": 0.111, "relaxation_settled": true, "thickest_mixed_layer_angstrom": 0.0, "contact_atoms": 102, "contact_atoms_over_3.6_angstrom_from_the_semiconductors": 66, "structure_from_the_learned_potential": {"lattice_angstrom": [[4.336, 8.672, 0.0], [-8.672, 4.336, 0.0], [-2.493, -4.061, 39.015]], "species": ["Re", "Re", "Re", "Re", "Re", "Re", "Re", "Re", "Re", "Re", "Re", "Re", "Re", "Re", "Re", "Re", "Re", "Re", "Re", "Re", "Re", "Re", "Re", "Re", "Re", "Re", "Re", "Ga", "Ga", "Ga", "Ga", "Sb", "Sb", "Sb", "Sb", "Sb", "Ga", "Ga", "Ga", "Ga", "Ga", "Sb", "Sb", "Sb", "Sb", "Sb", "Ga", "Ga", "Ga", "Ga", "Ga", "Sb", "Sb", "Sb", "Sb", "Sb", "Ga", "Ga", "Ga", "Ga", "Ga", "Sb", "Sb", "Sb", "Sb", "Sb", "Ga", "Ga", "Ga", "Ga", "Ga", "Sb", "Sb", "Sb", "Sb", "Sb", "Ga", "Ga", "Ga", "Ga", "Ga", "Sb", "Sb", "Sb", "Sb", "Sb", "Ga", "Ga", "Ga", "Ga", "Ga", "Sb", "Sb", "Sb", "Sb", "Sb", "Sb", "Sb", "Sb", "Ga", "Ga", "Ga", "Ga", "Ga", "Ga", "Ga", "Re", "Re", "Re", "Re", "Re", "Re", "Re", "Re", "Re", "Re", "Re", "Re", "Re", "Re", "Re", "Re", "Re", "Re", "Re", "Re", "Re", "Re", "Re", "Re", "Re", "Re", "Re", "Re", "Re", "Re", "Re", "Re", "Re", "Re", "Re", "Re", "Re", "Re", "Re", "Re", "Re", "Re", "Re", "Re", "Re", "Re", "Re", "Re", "Re", "Re", "Re", "Re", "Re", "Re", "Re", "Re", "Re", "Re", "Re", "Re", "Re", "Re", "Re", "Re", "Re", "Re", "Re", "Re", "Re", "Re", "Re", "Re", "Re", "Re", "Re"], "cartesian_positions_angstrom": [[-1.117, 6.296, -14.853], [-5.774, 7.158, -14.794], [-0.586, 8.909, -14.796], [1.464, 7.156, -14.794], [-2.593, 10.612, -14.766], [-3.765, 5.447, -14.77], [-3.175, 8.015, -14.759], [-4.316, 2.824, -14.759], [0.873, 4.587, -14.758], [0.315, 1.982, -14.692], [4.061, 8.032, -14.688], [2.045, 9.778, -14.688], [-1.761, 3.697, -14.67], [-6.356, 4.554, -14.659], [-5.17, 9.767, -14.643], [0.887, 8.581, -12.607], [-0.689, 0.845, -12.555], [-0.245, 3.473, -12.556], [-6.279, 8.593, -12.549], [-2.214, 5.3, -12.562], [-4.724, 4.309, -12.557], [-3.088, 12.033, -12.523], [-1.637, 7.764, -12.508], [2.904, 6.952, -12.48], [-6.814, 6.038, -12.45], [-3.593, 9.498, -12.407], [-2.796, 2.508, -12.393], [-1.027, 10.413, -12.384], [-4.273, 6.915, -12.388], [0.373, 6.009, -12.36], [1.326, 3.253, -10.376], [-5.455, 9.781, -10.262], [2.179, 9.089, -10.233], [-6.574, 4.488, -10.162], [-2.261, 4.13, -10.137], [-2.079, 8.548, -9.99], [-0.016, 4.19, -8.534], [-4.41, 4.323, -8.542], [-0.017, 0.065, -8.495], [0.086, 8.761, -8.473], [-4.072, 8.677, -8.251], [-0.005, 10.882, -6.902], [-4.361, 6.444, -6.917], [-4.304, 10.917, -6.878], [-0.029, 2.159, -6.86], [0.034, 6.466, -7.032], [2.168, 6.504, -5.366], [-2.168, 2.168, -5.366], [-2.168, 6.504, -5.366], [-2.168, 10.84, -5.366], [-6.504, 6.504, -5.366], [2.168, 8.672, -3.833], [-2.168, 4.336, -3.833], [-2.168, 8.672, -3.833], [-6.504, 4.336, -3.833], [-6.504, 8.672, -3.833], [-4.336, 8.672, -2.3], [0.0, 0.0, -2.3], [0.0, 4.336, -2.3], [0.0, 8.672, -2.3], [-4.336, 4.336, -2.3], [-4.336, 10.84, -0.766], [0.0, 2.168, -0.766], [0.0, 6.504, -0.766], [0.0, 10.84, -0.766], [-4.336, 6.504, -0.766], [-2.168, 6.504, 0.766], [-2.168, 10.84, 0.766], [-6.504, 6.504, 0.766], [2.168, 6.504, 0.766], [-2.168, 2.168, 0.766], [-2.168, 8.672, 2.3], [-6.504, 4.336, 2.3], [-6.504, 8.672, 2.3], [2.168, 8.672, 2.3], [-2.168, 4.336, 2.3], [0.0, 4.336, 3.833], [0.0, 8.672, 3.833], [-4.336, 4.336, 3.833], [-4.336, 8.672, 3.833], [0.0, 0.0, 3.833], [0.0, 6.504, 5.366], [0.0, 10.84, 5.366], [-4.336, 6.504, 5.366], [-4.336, 10.84, 5.366], [0.0, 2.168, 5.366], [-6.459, 6.618, 6.97], [2.135, 6.44, 6.933], [-2.15, 2.108, 6.909], [-2.194, 6.63, 6.954], [-2.129, 10.789, 6.92], [-5.715, 4.305, 8.265], [-2.772, 4.32, 8.265], [1.468, 4.387, 8.424], [1.99, 8.629, 8.499], [-2.682, 8.787, 8.555], [-0.479, 5.788, 10.721], [0.68, 1.58, 10.734], [-4.764, 6.801, 10.755], [0.996, 9.758, 10.76], [-6.153, 9.298, 10.797], [-3.357, 10.494, 10.804], [3.263, 8.005, 10.781], [-1.328, 8.524, 10.808], [-2.666, 3.679, 10.833], [-5.671, 3.632, 10.845], [-5.02, 10.666, 12.841], [-6.167, 5.457, 12.866], [-2.073, 1.987, 12.892], [-0.389, 9.775, 12.961], [1.063, 5.461, 12.982], [-1.542, 4.591, 12.989], [-2.994, 8.896, 12.987], [-4.149, 3.721, 12.999], [1.64, 8.064, 13.048], [-5.595, 8.067, 13.063], [-0.971, 7.191, 13.064], [-0.076, 0.245, 13.064], [-2.406, 11.51, 13.07], [-3.528, 6.308, 13.099], [0.485, 2.899, 13.103], [-3.64, 2.241, 15.13], [-4.512, 9.197, 15.188], [-5.104, 6.576, 15.188], [2.713, 9.199, 15.179], [2.147, 6.584, 15.191], [-1.908, 10.043, 15.182], [-7.676, 5.718, 15.187], [-5.672, 3.989, 15.204], [-0.461, 5.715, 15.214], [-3.953, 11.769, 15.215], [-1.058, 3.105, 15.22], [0.112, 8.324, 15.225], [-3.063, 4.835, 15.248], [-2.496, 7.454, 15.257], [1.559, 3.995, 15.27], [-6.154, 5.438, 17.515], [-2.4, 11.507, 17.472], [-2.979, 8.913, 17.494], [-3.559, 6.301, 17.495], [0.494, 2.832, 17.476], [-0.084, 0.236, 17.464], [-5.004, 10.638, 17.516], [-5.567, 8.04, 17.478], [-1.521, 4.572, 17.499], [-2.113, 1.967, 17.507], [1.656, 8.037, 17.464], [1.075, 5.446, 17.514], [-4.133, 3.689, 17.462], [-0.373, 9.776, 17.484], [-0.95, 7.171, 17.496], [-5.097, 6.58, 19.763], [-5.666, 3.98, 19.728], [-1.912, 10.043, 19.745], [-2.484, 7.448, 19.75], [1.563, 3.978, 19.757], [-7.696, 5.708, 19.748], [-3.936, 11.786, 19.748], [-4.512, 9.176, 19.757], [-0.465, 5.713, 19.771], [-1.033, 3.115, 19.746], [2.718, 9.17, 19.738], [2.133, 6.581, 19.776], [-3.066, 4.838, 19.733], [-3.654, 2.243, 19.748], [0.12, 8.315, 19.741], [-6.158, 5.434, 22.034], [-2.392, 11.508, 21.957], [-2.977, 8.899, 22.039], [-3.551, 6.309, 21.965], [0.51, 2.832, 22.016], [-0.081, 0.235, 22.047], [-4.999, 10.635, 22.012], [-5.57, 8.038, 22.044], [-1.525, 4.568, 22.035], [-2.099, 1.967, 21.928], [1.65, 8.039, 22.041], [1.077, 5.433, 22.032], [-4.136, 3.705, 22.02], [-0.379, 9.759, 22.021], [-0.946, 7.169, 22.024]]}, "structure_relaxed_in_r2scan": {"lattice_angstrom": [[4.336, 8.672, 0.0], [-8.672, 4.336, 0.0], [-2.508, -4.093, 39.02]], "species": ["Re", "Re", "Re", "Re", "Re", "Re", "Re", "Re", "Re", "Re", "Re", "Re", "Re", "Re", "Re", "Re", "Re", "Re", "Re", "Re", "Re", "Re", "Re", "Re", "Re", "Re", "Re", "Ga", "Ga", "Ga", "Ga", "Sb", "Sb", "Sb", "Sb", "Sb", "Ga", "Ga", "Ga", "Ga", "Ga", "Sb", "Sb", "Sb", "Sb", "Sb", "Ga", "Ga", "Ga", "Ga", "Ga", "Sb", "Sb", "Sb", "Sb", "Sb", "Ga", "Ga", "Ga", "Ga", "Ga", "Sb", "Sb", "Sb", "Sb", "Sb", "Ga", "Ga", "Ga", "Ga", "Ga", "Sb", "Sb", "Sb", "Sb", "Sb", "Ga", "Ga", "Ga", "Ga", "Ga", "Sb", "Sb", "Sb", "Sb", "Sb", "Ga", "Ga", "Ga", "Ga", "Ga", "Sb", "Sb", "Sb", "Sb", "Sb", "Sb", "Sb", "Sb", "Ga", "Ga", "Ga", "Ga", "Ga", "Ga", "Ga", "Re", "Re", "Re", "Re", "Re", "Re", "Re", "Re", "Re", "Re", "Re", "Re", "Re", "Re", "Re", "Re", "Re", "Re", "Re", "Re", "Re", "Re", "Re", "Re", "Re", "Re", "Re", "Re", "Re", "Re", "Re", "Re", "Re", "Re", "Re", "Re", "Re", "Re", "Re", "Re", "Re", "Re", "Re", "Re", "Re", "Re", "Re", "Re", "Re", "Re", "Re", "Re", "Re", "Re", "Re", "Re", "Re", "Re", "Re", "Re", "Re", "Re", "Re", "Re", "Re", "Re", "Re", "Re", "Re", "Re", "Re", "Re", "Re", "Re", "Re"], "cartesian_positions_angstrom": [[-1.098, 6.321, -14.857], [-5.772, 7.19, -14.803], [-0.568, 8.95, -14.769], [1.478, 7.158, -14.782], [-2.565, 10.653, -14.803], [-3.759, 5.493, -14.76], [-3.18, 8.053, -14.783], [-4.315, 2.837, -14.744], [0.867, 4.627, -14.748], [0.32, 2.01, -14.682], [4.064, 8.072, -14.648], [2.072, 9.812, -14.708], [-1.77, 3.733, -14.617], [-6.364, 4.577, -14.628], [-5.151, 9.794, -14.607], [0.921, 8.673, -12.642], [-0.671, 0.902, -12.525], [-0.242, 3.519, -12.531], [-6.299, 8.623, -12.558], [-2.21, 5.317, -12.538], [-4.713, 4.333, -12.562], [-3.06, 12.058, -12.507], [-1.654, 7.786, -12.589], [2.911, 7.017, -12.441], [-6.81, 6.077, -12.45], [-3.562, 9.54, -12.392], [-2.781, 2.53, -12.384], [-1.014, 10.443, -12.31], [-4.283, 6.945, -12.396], [0.38, 6.077, -12.326], [1.395, 3.275, -10.35], [-5.337, 9.746, -10.292], [2.302, 8.826, -10.208], [-6.611, 4.568, -10.122], [-2.286, 4.095, -10.116], [-2.098, 8.535, -10.022], [-0.037, 4.164, -8.565], [-4.42, 4.312, -8.571], [0.019, 0.056, -8.415], [0.099, 8.74, -8.538], [-4.026, 8.632, -8.216], [0.003, 10.861, -6.926], [-4.367, 6.406, -6.897], [-4.298, 10.878, -6.86], [-0.03, 2.17, -6.838], [0.018, 6.449, -7.048], [2.168, 6.504, -5.366], [-2.168, 2.168, -5.366], [-2.168, 6.504, -5.366], [-2.168, 10.84, -5.366], [-6.504, 6.504, -5.366], [2.168, 8.672, -3.833], [-2.168, 4.336, -3.833], [-2.168, 8.672, -3.833], [-6.504, 4.336, -3.833], [-6.504, 8.672, -3.833], [-4.336, 8.672, -2.3], [0.0, 0.0, -2.3], [0.0, 4.336, -2.3], [0.0, 8.672, -2.3], [-4.336, 4.336, -2.3], [-4.336, 10.84, -0.766], [0.0, 2.168, -0.766], [0.0, 6.504, -0.766], [0.0, 10.84, -0.766], [-4.336, 6.504, -0.766], [-2.168, 6.504, 0.766], [-2.168, 10.84, 0.766], [-6.504, 6.504, 0.766], [2.168, 6.504, 0.766], [-2.168, 2.168, 0.766], [-2.168, 8.672, 2.3], [-6.504, 4.336, 2.3], [-6.504, 8.672, 2.3], [2.168, 8.672, 2.3], [-2.168, 4.336, 2.3], [0.0, 4.336, 3.833], [0.0, 8.672, 3.833], [-4.336, 4.336, 3.833], [-4.336, 8.672, 3.833], [0.0, 0.0, 3.833], [0.0, 6.504, 5.366], [0.0, 10.84, 5.366], [-4.336, 6.504, 5.366], [-4.336, 10.84, 5.366], [0.0, 2.168, 5.366], [-6.456, 6.602, 6.956], [2.14, 6.421, 6.92], [-2.148, 2.094, 6.904], [-2.202, 6.6, 6.946], [-2.131, 10.78, 6.898], [-5.739, 4.29, 8.241], [-2.822, 4.297, 8.246], [1.487, 4.373, 8.411], [1.98, 8.609, 8.496], [-2.703, 8.788, 8.536], [-0.496, 5.779, 10.743], [0.655, 1.575, 10.737], [-4.763, 6.849, 10.764], [1.0, 9.714, 10.77], [-6.166, 9.33, 10.785], [-3.333, 10.465, 10.8], [3.302, 7.982, 10.763], [-1.329, 8.529, 10.799], [-2.718, 3.682, 10.829], [-5.668, 3.679, 10.835], [-5.011, 10.677, 12.859], [-6.182, 5.451, 12.904], [-2.083, 1.991, 12.889], [-0.386, 9.761, 12.994], [1.064, 5.441, 12.993], [-1.574, 4.582, 13.014], [-3.002, 8.893, 12.984], [-4.158, 3.734, 13.032], [1.653, 8.059, 13.057], [-5.606, 8.082, 13.081], [-0.955, 7.195, 13.086], [-0.102, 0.254, 13.09], [-2.397, 11.508, 13.073], [-3.53, 6.317, 13.094], [0.477, 2.898, 13.097], [-3.646, 2.249, 15.112], [-4.518, 9.203, 15.194], [-5.113, 6.578, 15.158], [2.701, 9.208, 15.186], [2.144, 6.586, 15.136], [-1.914, 10.053, 15.172], [-7.684, 5.726, 15.176], [-5.686, 3.999, 15.181], [-0.469, 5.722, 15.185], [-3.963, 11.774, 15.198], [-1.064, 3.118, 15.188], [0.106, 8.327, 15.234], [-3.072, 4.845, 15.276], [-2.508, 7.46, 15.213], [1.542, 4.005, 15.288], [-6.158, 5.45, 17.537], [-2.41, 11.512, 17.522], [-2.981, 8.919, 17.492], [-3.571, 6.316, 17.554], [0.48, 2.838, 17.495], [-0.083, 0.242, 17.469], [-5.013, 10.647, 17.553], [-5.577, 8.043, 17.481], [-1.521, 4.587, 17.484], [-2.12, 1.978, 17.568], [1.651, 8.038, 17.473], [1.066, 5.462, 17.541], [-4.15, 3.696, 17.451], [-0.375, 9.783, 17.5], [-0.962, 7.172, 17.525], [-5.11, 6.585, 19.788], [-5.659, 3.987, 19.718], [-1.922, 10.034, 19.734], [-2.487, 7.455, 19.767], [1.566, 3.984, 19.72], [-7.713, 5.71, 19.725], [-3.938, 11.796, 19.763], [-4.516, 9.18, 19.731], [-0.474, 5.713, 19.785], [-1.031, 3.13, 19.751], [2.72, 9.169, 19.714], [2.126, 6.59, 19.801], [-3.068, 4.831, 19.696], [-3.668, 2.247, 19.758], [0.123, 8.319, 19.719], [-6.175, 5.431, 22.032], [-2.406, 11.507, 21.932], [-2.979, 8.91, 22.101], [-3.545, 6.318, 21.914], [0.498, 2.832, 22.044], [-0.098, 0.246, 22.105], [-5.002, 10.632, 22.009], [-5.576, 8.039, 22.079], [-1.543, 4.567, 22.095], [-2.112, 1.972, 21.868], [1.632, 8.049, 22.082], [1.081, 5.432, 22.024], [-4.143, 3.711, 22.08], [-0.383, 9.766, 22.048], [-0.944, 7.167, 22.02]]}}], "notes_on_the_results": {"notes": ["at hole barriers under −0.07 eV the Fermi level is inside r²SCAN's own valence band, whose holes may hold the barrier up", "the search could add or remove atoms at the chemical potentials given, as if from a reservoir, and the interface energy includes what that gained; had the two crystals been their only source, with pure elements left over, the same cells would give 1.57 J/m², or less if those elements reacted in turn", "the calculated gap is 0.2 to 0.4 eV narrower than the measured one"]}, "run_times": ["structure search with the learned potential PET-MAD, 4 runs (142 to 212 atoms): 712 to 1,370 s each on 16 vCPUs (AMD EPYC, Intel Xeon).", "r²SCAN relaxation in our DFT code, 3 runs (181 to 212 atoms): 323 to 406 s each on 60 vCPUs (AMD EPYC, Intel Xeon).", "r²SCAN single point in our DFT code (198 atoms): 610 s on 60 vCPUs (Intel Xeon).", "r²SCAN relaxation in our DFT code (142 atoms): 249 s on 16 vCPUs (AMD EPYC).", "r²SCAN single point in our DFT code, 3 runs (142 to 212 atoms): 150 to 307 s each on 60 vCPUs (Intel Xeon)."]}